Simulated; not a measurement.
{"formula": "Ca2CeTaN4", "space_group": "P2/m", "property": "Bader charges", "method": {"name": "r²SCAN, with Bader's analysis of the density", "program": "our DFT code", "known_error": "In our tests on over 100 crystals, our DFT code's and VASP's mean charges of an element differed by 0.01 e in the median, and by about 0.3 e at most, in perchlorates, where our DFT code's match a calculation with all the electrons."}, "notes": ["Sites are numbered by element in the order of the structure's list, and are given only where an element's atoms differ by 0.05 e or more.", "A Bader charge is not an oxidation state: in a salt it's usually smaller, and in an alloy it also counts how the atoms share the space.", "Our own script averages the atoms' charges, and gives any maximum of the density on a bond between two like atoms of a non-metal or metalloid to those atoms.", "Electrons between the atoms, as in an electride, count as an atom's unless the density has a maximum there.", "The values leave out spin–orbit coupling.", "The remaining notes are on the crystal's structure and ground state.", "r²SCAN leaves the 4f electron of trivalent Ce at the Fermi level, which can make an insulator a metal. A partly filled 4f shell has several states in r²SCAN, and a calculation can end in one that is up to 0.1 eV per atom above the lowest."], "caution": "The crystal's structure or ground state is in some doubt; see the notes after the results.", "values": {"mean_charges_e": {"Ca": 1.41, "Ce": 1.86, "Ta": 2.42, "N": -1.77}, "charges_of_unlike_sites_e": {"N1": -1.74, "N2": -1.8}, "mean_basin_volumes_Å3": {"Ca": 12.0, "Ce": 16.3, "Ta": 11.1, "N": 14.7}}, "structure": {"cell": {"a": 5.904, "b": 3.34, "c": 5.903, "beta": 109.01}, "sites": [["Ca", "1a", 0, 0, 0], ["Ca", "1e", 0.5, 0.5, 0], ["Ce", "1f", 0, 0.5, 0.5], ["Ta", "1g", 0.5, 0, 0.5], ["N", "2m", 0.2741, 0, 0.7152], ["N", "2n", 0.2817, 0.5, 0.2868]], "relaxed_in": "r²SCAN", "starting_structure": "a calculated one from the Alexandria database"}, "ground_state": {"method": "r²SCAN", "program": "our DFT code", "energy_above_hull_meV_per_atom": 80, "magnetic_order": "antiferromagnetic", "kind_of_order_is_decided_in_this_method": false}, "notes_on_the_results": {"notes": ["The remaining notes are on the crystal's structure and ground state.", "The magnetic order is undecided, since the lowest states are too close to rank with confidence. DFT often gives a metal weak moments that the real one lacks, so this one's may not be real."]}, "run_times": {"this_property": ["Our DFT code, r²SCAN single point with Bader charges (16 atoms, 432 k-points, spin-polarised): 95 s on 16 vCPUs (Intel Xeon)."]}}